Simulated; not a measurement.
{"formula": "Cd3Al2Si3O12", "space_group": "Ia-3d", "property": "electric field gradients and quadrupole couplings", "method": {"name": "r²SCAN", "program": "dft", "known_error": "In our tests on 74 crystals, 83 quadrupole couplings of various elements lay typically 10% from the measured ones, and within 25% four times in five, though small ones can be far off."}, "notes": ["The gradients are for atoms at rest. Vzz is the tensor's principal value of largest size. A coupling is the size of eQVzz/h, for the isotope's tabulated quadrupole moment Q (Stone, IAEA, INDC(NDS)-0833, 2021).", "The remaining notes are on the crystal's structure and ground state.", "The gap in r²SCAN is typically 20 to 30% too narrow, by our tests."], "structure": {"cell": {"a": 11.824}, "sites": [["Cd", "24c", 0.125, 0, 0.25], ["Al", "16a", 0, 0, 0], ["Si", "24d", 0.375, 0, 0.25], ["O", "96h", 0.0379, 0.0446, 0.651]], "relaxed_in": "r²SCAN", "starting_structure": "a calculated one from the Materials Project"}, "values": {"sites": {"Cd": {"Vzz_1e21_V_per_m2": -8.03, "asymmetry": 0.09}, "Al": {"Vzz_1e21_V_per_m2": 0.99, "asymmetry": 0.0, "Vzz_axis": "along ⟨111⟩", "isotope": "27Al", "quadrupole_coupling_size_MHz": 3.51, "highest_NQR_line_MHz": 1.05}, "Si": {"Vzz_1e21_V_per_m2": -1.23, "asymmetry": 0.0}, "O": {"Vzz_1e21_V_per_m2": 6.17, "asymmetry": 0.21, "isotope": "17O", "quadrupole_coupling_size_MHz": 3.82, "highest_NQR_line_MHz": 1.13}}}, "ground_state": {"method": "r²SCAN", "program": "dft", "energy_above_hull_meV_per_atom": 0, "magnetic_order": "none"}, "notes_on_the_results": {"notes": ["Among the atoms of Al, Vzz lies along 4 different directions.", "By Löwdin's projections, Al's p orbital along the axis of Vzz holds 0.46 electrons, and the two across it 0.44 each on average. These counts move charge from anions to cations, so they compare only between sites with like neighbours, and to about 0.03 electron. In our tests an imbalance of under 0.2 electron followed the gradient poorly."]}, "run_times": {"this_property": ["r²SCAN single point with electric field gradients (80 atoms, 4×4×4 k-mesh): 29 s on 16 vCPUs (Intel Xeon).", "r²SCAN single point (80 atoms, 4×4×4 k-mesh): 33 s on 16 vCPUs (Intel Xeon).", "Together these used 17 vCPU-minutes."]}}